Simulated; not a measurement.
{"title": "On amorphous HfOF₂, one Hf atom takes 1 Cl in exchange for the surface's halide", "sort": "ligand exchange", "process": "A model of a step in thermal atomic layer etching. Materials and reagents are varied systematically, so this pair needn't be a known or workable etch.", "surface": "amorphous HfOF₂. The reacting atom is one of the top Hf atoms, chosen for its bonds to F. As prepared it has 6 F as neighbours, of which 1 F is terminal. But the starting surface here is a rebuilt form that a search found, 0.24 eV below the prepared one in r²SCAN+rVV10, in which the Hf atom has moved 2.1 Å and has 6 F and 1 O as neighbours.", "notation": "Each energy is that of its equation's right side less the left, so it's negative where energy is released. What isn't in square brackets is a gas.", "series": [{"series": "On fluorides and fluorinated surfaces, a metal atom takes 1 Cl in exchange for the surface's halide", "what_changes": "the surface", "here": "amorphous HfOF₂"}, {"series": "On amorphous HfOF₂, one Hf atom takes 1 of an anionic ligand in exchange for the surface's halide", "what_changes": "the ligand", "here": "Cl"}, {"series": "On amorphous HfOF₂, one Hf atom takes one Cl after another", "what_changes": "their number", "here": 1}], "method": {"slab": "The slab is the lowest of 16 melts that were quenched within about 25 ps by the learned potential PET-MAD with D3(BJ). Both its sides were relaxed in r²SCAN+rVV10 before its lowest atoms were held. For this record DFT relaxed all but the 36 held atoms of the slab's 104 (Hf₂₆O₂₆F₅₂), in a periodic cell of 11.80 by 11.80 Å at 90° (1.39 nm²) that is 32.5 Å high.", "dft": "Plane-wave PAW DFT in our DFT code, with a cutoff of 570 eV (around which the plane waves fade out), the Γ point alone, Gaussian smearing of 0.02 eV and a dipole correction. Each gas is one molecule in a box, at the same cutoff. Structures were converged on r²SCAN+rVV10's own forces, to 0.03 eV/Å unless a doubt says otherwise, by our optimiser, in which a learned potential only chooses the next point. Each energy is then a single point with a search for lower electronic states, magnetic ones included. The values in HSE06-D3(BJ), rev-vdW-DF2, RPBE and ωB97M-V are such single points on r²SCAN+rVV10's structures, and not those methods' own minima or saddles. RPBE has no dispersion term, so can put a state that dispersion binds, as it does a large adsorbed molecule, far too high.", "search": "Each changed surface was searched with the potential PET-MAD-S 1.6, learned from r²SCAN without spin, with D3(BJ) added, in 144 to 624 relaxations from random starts, short hot dynamics, ligands placed anew and hops of anions. Only forms in which every ligand is whole and bonded to the reacting atom, and no other metal atom has moved by over 1.6 Å, were counted. Those counts include a deeper search, from new starts and with more moves of anions, for the surface without its Hf atom and 4 F. The vacancy was also searched without the limit on moves, which gained 0.1 eV at most. More starts were then made from these states' forms and their relatives' (with other ligands, or more or fewer, on this slab or a like one), and most were first relaxed and ranked with a second learned potential. Such a start led DFT to the given form of [the starting surface] and [the surface with 1 Cl on its Hf atom and 1 F fewer]. This record's counts and times leave out that ranking, and the starts that weren't kept. Molecules' shapes and spins were searched with the learned potential OrbMol-v2. DFT relaxed the lowest one or few of each, and its own lowest is given. A lower form may exist."}, "known_errors": ["This sort missed our check against the temperatures at which chlorosilanes and TiCl₄ begin to etch fluoride powders, which tests only an order. Over 17 cases, the energy of an atom's whole removal from one flat face in r²SCAN+rVV10 put 28 of 38 like pairs (74%) in the measured order, where the mark was 75% and chance gives 50%. Those cases rest on seven slabs, and no other ligand or sort of surface was tested.", "A search with twice the effort and another seed led DFT to a form of one of the changed surfaces over 0.1 eV lower in 11 of 46 repeated cases (by up to 1.33 eV). Those repeats were made without any deeper search. On halides, slabs with 1.5 to 2.1 times the atoms changed 12 cases' energies by 0.076 eV on average (2.1% of their mean size), and by at most 0.22. VASP, on the same structures and where it found the same total moments, changed 26 cases' energies by 0.035 eV on average (1.3% of their mean size), and by at most 0.18. A finer k-mesh changed 24 cases' energies by 0.007 eV on average (0.2% of their mean size), and by at most 0.08.", "With two or more ligands on the atom, one search alone can miss a far lower form. ", "Molecules and crystals passed our check of the changes between like cases, against measured or tabulated enthalpies, which include the vibrations that these energies lack. r²SCAN+rVV10's mean errors, with their shares of the enthalpies' mean size, were 0.17 eV (5%) for 19 sublimations of halides, 0.10 eV (9%) for 13 gaseous dimers and adducts, 0.31 eV (33%) for 9 gas reactions that each exchange two to four F for Cl (half of it from InF₃ alone) and 0.33 eV (35%) for 4 reactions that form gaseous acetylacetonates. In the first two groups its values mostly lie above the enthalpies. On r²SCAN+rVV10's structures the four shares were 4, 8, 50 and 52% in HSE06-D3(BJ); 11, 10, 39 and 46% in rev-vdW-DF2; 43, 42, 41 and 53% in RPBE; 4, 5, 35 and 24% in ωB97M-V.", "Energies are electronic ones, extrapolated to no smearing, with no zero-point, thermal or entropy terms and no spin–orbit coupling. They hold for this slab and coverage, and the slab's size wasn't varied for this case.", "These are differences between minima. No barrier was calculated, nor any decomposition of the ligands, and each gas is the one written molecule, though some would condense or form larger ones."], "doubts": ["An amorphous surface has many unlike sites, and this is one site of one small model."], "values": [{"quantity": "energy to take up the last ligand from its acid", "definition": "[the starting surface] + HCl → [the surface with 1 Cl on its Hf atom and 1 F fewer] + HF", "eV": {"r²SCAN+rVV10": 0.25, "HSE06-D3(BJ)": 0.15, "rev-vdW-DF2": 0.26, "RPBE": 0.31, "ωB97M-V": 0.23}, "agreement": "The 4 methods with dispersion agree on the sign, and span 0.11 eV, or 44% of r²SCAN+rVV10's value. RPBE, without dispersion, has the same sign as r²SCAN+rVV10."}, {"quantity": "energy for the atom to leave with its ligands", "definition": "[the surface with 1 Cl on its Hf atom and 1 F fewer] → [the surface without its Hf atom and 4 F] + HfF₃Cl", "eV": {"r²SCAN+rVV10": 3.12, "HSE06-D3(BJ)": 2.62, "rev-vdW-DF2": 2.2, "ωB97M-V": 3.23}}, {"quantity": "energy for the atom to leave as its plain halide", "definition": "[the starting surface] → [the surface without its Hf atom and 4 F] + HfF₄", "eV": {"r²SCAN+rVV10": 3.19, "HSE06-D3(BJ)": 2.64, "rev-vdW-DF2": 2.25, "ωB97M-V": 3.29}}, {"quantity": "energy of the whole removal from this site", "definition": "[the starting surface] + HCl → [the surface without its Hf atom and 4 F] + HfF₃Cl + HF", "eV": {"r²SCAN+rVV10": 3.37, "HSE06-D3(BJ)": 2.77, "rev-vdW-DF2": 2.46, "ωB97M-V": 3.46}}, {"quantity": "energy to take up the last ligand from another reagent", "definition": "[the starting surface] + SiCl₄ → [the surface with 1 Cl on its Hf atom and 1 F fewer] + SiFCl₃", "eV": {"r²SCAN+rVV10": -0.3, "HSE06-D3(BJ)": -0.29, "RPBE": -0.16, "ωB97M-V": -0.29}}, {"quantity": "energy of the whole removal from this site by that reagent", "definition": "[the starting surface] + SiCl₄ → [the surface without its Hf atom and 4 F] + HfF₃Cl + SiFCl₃", "eV": {"r²SCAN+rVV10": 2.83, "HSE06-D3(BJ)": 2.33, "rev-vdW-DF2": 1.98, "RPBE": -0.03, "ωB97M-V": 2.94}, "agreement": "The 4 methods with dispersion agree on the sign, and span 0.96 eV, or 34% of r²SCAN+rVV10's value."}], "states": {"about": "All of these are r²SCAN+rVV10's, unless a key names another method. An atom's number is its place in the cell, and a bonded neighbour is any atom within about 1.3 times the sum of the covalent radii. A slab's gap and edges are those of the whole thin slab at its k-points, surface states and underside included, so they aren't the material's own. Where a molecule has no bound empty level, its LUMO is a state of its box. The dipole is the whole cell's, and is positive where its positive end is on top. Numbers differ from state to state. Positions are those of the reacting atom, its ligands and their bonded neighbours, or of the atoms around a vacancy, with the vacuum along +z.", "each": [{"state": "the starting surface", "formula": "Hf₂₆O₂₆F₅₂", "other_starts_relaxed_by_dft_lie_higher_by_eV": [0.24], "bonded_neighbours_Å": {"Hf59": "F48 1.88, F13 2.02, F25 2.12, F28 2.12, F46 2.13, F42 2.18, O89 2.20"}, "bonds_that_tie_it_to_the_surface_Å": {"Hf59": [2.02, 2.12, 2.12, 2.13, 2.18, 2.2]}, "bader_charges_e": {"Hf59": 2.86}, "gap_eV": {"r²SCAN+rVV10": 4.99, "HSE06-D3(BJ)": 6.2}, "band_edges_from_the_vacuum_eV": {"r²SCAN+rVV10": {"highest_filled": -8.75, "lowest_empty": -3.75}, "HSE06-D3(BJ)": {"highest_filled": -9.54, "lowest_empty": -3.34}}, "dipole_e_Å": -0.16, "positions_Å": "F13 4.50 -0.51 15.27; F25 7.27 -3.07 15.65; F28 6.74 0.88 15.06; F42 4.94 -2.58 16.37; F46 8.11 -1.32 14.35; F48 6.92 -0.79 17.37; Hf59 6.40 -1.14 15.60; O89 5.67 -2.30 13.86"}, {"state": "the surface with 1 Cl on its Hf atom and 1 F fewer", "formula": "Hf₂₆O₂₆ClF₅₁", "other_starts_relaxed_by_dft_lie_higher_by_eV": [0.26, 0.29, 0.39, 0.59], "bonded_neighbours_Å": {"Hf58": "F13 2.02, F25 2.12, F28 2.12, F45 2.13, F47 2.18, O88 2.19, Cl104 2.32"}, "bonds_that_tie_it_to_the_surface_Å": {"Hf58": [2.02, 2.12, 2.12, 2.13, 2.18, 2.19]}, "ligands'_bonds_to_metal_atoms_Å": ["Cl: Cl104–Hf58 2.32"], "rise_from_its_starting_place_Å": 0.01, "bader_charges_e": {"Hf58": 2.77, "Cl104": -0.6}, "gap_eV": {"r²SCAN+rVV10": 4.99, "HSE06-D3(BJ)": 6.17}, "band_edges_from_the_vacuum_eV": {"r²SCAN+rVV10": {"highest_filled": -8.74, "lowest_empty": -3.76}, "HSE06-D3(BJ)": {"highest_filled": -9.51, "lowest_empty": -3.34}}, "dipole_e_Å": -0.16, "positions_Å": "F13 4.51 -0.52 15.29; F25 7.26 -3.10 15.64; F28 6.73 0.85 15.04; F45 8.11 -1.34 14.36; F47 4.94 -2.59 16.37; Hf58 6.40 -1.16 15.61; O88 5.68 -2.28 13.87; Cl104 7.09 -0.70 17.78"}, {"state": "HCl", "formula": "HCl", "bonded_neighbours_Å": {"H1": "Cl2 1.28"}, "bader_charges_e": {"H1": 0.29, "Cl2": -0.29}}, {"state": "HF", "formula": "HF", "bonded_neighbours_Å": {"H1": "F2 0.92"}, "bader_charges_e": {"H1": 0.72, "F2": -0.72}}, {"state": "the surface without its Hf atom and 4 F", "formula": "Hf₂₅O₂₆F₄₈", "other_starts_relaxed_by_dft_lie_higher_by_eV": [0.02, 0.18, 0.25, 0.31], "bonded_neighbours_Å": {"O84": "Hf52 2.00, Hf49 2.10, Hf50 2.25", "F23": "Hf49 1.91", "Hf52": "F45 1.90, F11 2.25, O84 2.00, O91 2.01, O81 2.18, O86 2.30", "F26": "Hf61 1.88", "Hf49": "F23 1.91, F5 2.12, O99 2.01, O85 2.07, O84 2.10, O98 2.19", "Hf61": "F26 1.88, F47 2.04, F34 2.06, F6 2.07, F33 2.09, F9 2.13, F17 2.20", "F44": "Hf70 1.89", "Hf54": "O81 2.01, O96 2.01, O99 2.02, O94 2.08, F24 2.04, F36 2.16"}, "gap_eV": {"r²SCAN+rVV10": 5.14, "HSE06-D3(BJ)": 6.32}, "dipole_e_Å": -0.27, "positions_Å": "F23 4.69 -2.60 16.43; F26 7.35 1.70 15.04; F44 -0.54 -2.48 16.90; Hf49 3.75 -2.59 14.77; Hf52 7.45 -3.10 13.52; Hf54 4.78 -5.40 12.50; Hf61 6.44 1.83 13.40; O84 5.61 -2.37 13.82"}, {"state": "HfF₃Cl", "formula": "HfClF₃", "bonded_neighbours_Å": {"Hf1": "F3 1.88, F4 1.88, F2 1.88, Cl5 2.32"}, "bader_charges_e": {"Hf1": 2.69, "F2": -0.69, "F3": -0.69, "F4": -0.69, "Cl5": -0.63}, "homo_lumo_gap_eV": {"r²SCAN+rVV10": 7.18, "HSE06-D3(BJ)": 8.22}, "positions_Å": "Hf1 7.40 7.93 7.47; F2 7.18 8.09 9.33; F3 6.35 6.49 6.87; F4 6.77 9.51 6.66; Cl5 9.63 7.58 6.95"}, {"state": "HfF₄", "formula": "HfF₄", "bonded_neighbours_Å": {"Hf1": "F5 1.89, F2 1.89, F4 1.89, F3 1.89"}, "bader_charges_e": {"Hf1": 2.78, "F5": -0.69}}, {"state": "SiCl₄", "formula": "SiCl₄", "bonded_neighbours_Å": {"Si1": "Cl3 2.02, Cl2 2.02, Cl5 2.02, Cl4 2.02"}, "bader_charges_e": {"Si1": 3.03, "Cl5": -0.76}}, {"state": "SiFCl₃", "formula": "SiCl₃F", "bonded_neighbours_Å": {"Si1": "F2 1.57, Cl3 2.01, Cl4 2.01, Cl5 2.01"}, "bader_charges_e": {"Si1": 3.14, "F2": -0.86, "Cl5": -0.76}}]}, "run_times": ["r²SCAN+rVV10 relaxation in our DFT code, with the learned potential PET-MAD choosing the steps, 19 runs (99 to 104 atoms): 48 to 323 s each on 16 vCPUs (AMD EPYC, AMD EPYC 9755, Intel Xeon, Intel Xeon 6975P-C).", "r²SCAN+rVV10 single point in our DFT code, with a search for lower electronic states, 19 runs (99 to 104 atoms): 112 to 368 s each on 16 vCPUs (AMD EPYC, AMD EPYC 9755, Intel Xeon).", "search for low forms with the learned potential PET-MAD and D3(BJ), 5 runs (99 to 104 atoms): 756 to 4,129 s each on 16 vCPUs (AMD EPYC).", "search for low forms with the learned potential PET-MAD and D3(BJ) (104 atoms): 1,740 s on 32 vCPUs (AMD EPYC).", "rev-vdW-DF2 single point in our DFT code, with a search for lower electronic states, 4 runs (99 to 104 atoms): 53 to 138 s each on 16 vCPUs (AMD EPYC, AMD EPYC 9755).", "RPBE single point in our DFT code, with a search for lower electronic states, 4 runs (99 to 104 atoms): 50 to 140 s each on 16 vCPUs (AMD EPYC, AMD EPYC 9755, Intel Xeon).", "HSE06-D3(BJ) single point in our DFT code, with a search for lower electronic states, 2 runs (104 atoms): 24 s each on one H100.", "ωB97M-V single point in our DFT code, with a search for lower electronic states, 2 runs (104 atoms): 55 to 65 s each on one H100.", "search for a molecule's low forms with the learned potential OrbMol-v2, 6 runs (2 to 5 atoms): 9 to 18 s each on 8 vCPUs (AMD EPYC, Intel Xeon).", "r²SCAN+rVV10 relaxation of a molecule in our DFT code, with the learned potential OrbMol-v2 choosing the steps, 6 runs (2 to 5 atoms): 12 to 26 s each on 16 vCPUs (AMD EPYC).", "r²SCAN+rVV10 single point of a molecule in our DFT code, with a search for lower electronic states, 6 runs (2 to 5 atoms): 31 to 66 s each on 8 vCPUs (AMD EPYC).", "rev-vdW-DF2 single point of a molecule in our DFT code, with a search for lower electronic states, 6 runs (2 to 5 atoms): 18 to 26 s each on 8 vCPUs (AMD EPYC).", "RPBE single point of a molecule in our DFT code, with a search for lower electronic states, 6 runs (2 to 5 atoms): 9 to 14 s each on 8 vCPUs (AMD EPYC).", "HSE06-D3(BJ) single point of a molecule in our DFT code, with a search for lower electronic states, 4 runs (2 to 5 atoms): 17 to 28 s each on 8 vCPUs (AMD EPYC).", "ωB97M-V single point of a molecule in our DFT code, with a search for lower electronic states, 4 runs (2 to 5 atoms): 60 to 99 s each on 8 vCPUs (AMD EPYC).", "HSE06-D3(BJ) single point in our DFT code, with a search for lower electronic states, 2 runs (99 atoms): 599 to 848 s each on 16 vCPUs (AMD EPYC, Intel Xeon).", "ωB97M-V single point in our DFT code, with a search for lower electronic states, 2 runs (99 atoms): 1,665 to 1,842 s each on 16 vCPUs (AMD EPYC).", "HSE06-D3(BJ) single point of a molecule in our DFT code, with a search for lower electronic states, 2 runs (5 atoms): 11 to 14 s each on one H200.", "ωB97M-V single point of a molecule in our DFT code, with a search for lower electronic states, 2 runs (5 atoms): 16 to 17 s each on one H100."]}